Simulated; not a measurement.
{"material": "amorphous SiO₂/largely crystalline HfO₂ with an oxide layer of 50% Ba and 50% La", "family": "dipole layers between amorphous silica and largely crystalline hafnia", "design": {"dopant": "Ba", "codopant": "La", "share": 50}, "added_cations_1e14_per_cm2": {"Ba": 3.63, "La": 3.63}, "method": "Learned potentials made this structure. NEP89 quenched the two films, and PET-MAD relaxed them, and then, with every mass set to 25 u, melted the middle of the stack at 5000 K, held it at 3200 K for 4.5 ps, cooled it to 1400 K in 9 ps and then to 100 K, and relaxed it. r²SCAN at 500 eV (PAW, Γ point, dipole correction) then relaxed it for up to 12 steps, towards 0.12 eV/Å. Atoms tagged 0 stayed where the potentials put them, and those tagged 2 moved as one body. The undoped stacks' and crystalline oxides' values were calculated beforehand in the DFT code, with the same PAW files. A threshold shift is the vacuum step of a blank, which is the same stack with a layer of HfO₂, less this stack's.", "check_against_measurements": "This method missed its check: for six elements, differences between mean shifts were 0.32 V off, where 0.25 was allowed and predicting no change gives 0.44. That supports a large change's direction, and not its size. The other quantities are unchecked. No measured shift was compared for Ba.", "limits": "There is no silicon channel, gate metal or fixed charge, and the layer was put at the interface by hand. The potentials have no explicit long-range electrostatics. PET-MAD's energies favour large dipoles more than r²SCAN's do, so it probably exaggerates differences between layers. The slab's free faces can set its gap. The melt's height is fixed by an assumed volume for each oxide, which the added thickness mostly repeats.", "note": "This is one small glass. Its step scatters from glass to glass by 0.6 to 1.2 V, depending on the layer, so only the mean of many is a prediction. A state's shares are as the DFT code divides it among the atoms, and another division would give other shares.", "zero_of_the_shifts": "The blank only adds HfO₂ to HfO₂, which should shift nothing, yet its vacuum step lies 0.26 ± 0.05 V from that of the stack with no layer, for an unknown cause. So the zero of these shifts is unsure by about that much, and those from the blank were mostly more negative than the measured ones.", "threshold_shift_of_all_cells_V": {"mean": -1.017, "standard_error": 0.071, "cells": 128, "mean_from_the_stack_with_no_layer": -0.752}, "r2SCAN": {"vacuum_step_hafnia_less_silica_eV": -0.605, "slab_gap_eV": 4.072, "highest_filled_state_shares": {"O": 0.96, "Si": 0.0, "Hf": 0.04, "La": 0.0, "Ba": 0.0}, "lowest_empty_state_shares": {"O": 0.42, "Si": 0.03, "Hf": 0.07, "La": 0.36, "Ba": 0.12}, "threshold_shift_V": -1.323, "largest_force_left_eV_per_angstrom": 0.115, "dopants": {"Ba": {"effective_coordination_number": 5.97, "oxygen_bond_angstrom": 2.743, "share_of_its_oxygens_on_Si": 0.71, "share_of_its_oxygens_on_Hf": 0.43}, "La": {"effective_coordination_number": 4.96, "oxygen_bond_angstrom": 2.414, "share_of_its_oxygens_on_Si": 0.1, "share_of_its_oxygens_on_Hf": 0.9}}, "Si_O_Si_bridges": 43, "oxygens_on_one_Si": 10, "O_O_bonds": 0}, "structure_from_the_learned_potentials": {"cell_angstrom": [10.5, 10.5, 30.0], "elements": "O O O O Si O O Si Si Si O O Si O O O O Si Si O O O O O Si Si O Si O O O O O Si Si Si O Si Si Si Si O O O O O O Si O O O O O O O O O O Si Si Si O O Si O O Si O O O Si O O O O O Hf O O Hf O O O O Hf O O O O O O O Hf O Hf O Hf O O Hf O O Hf Hf Hf Hf O Hf Hf O O Hf O O Hf O O O O O O Hf Hf O Hf O O O O O Hf Hf Hf O O Hf O Hf O O Hf O O O La O Ba La O O La O Ba O O Ba La O O O O Ba", "tags": "101101000001100010010001011001010111111110001101100101011110111010010001211112222122122111112211122211121112211212122121211121121212222212211222111111111111111111", "positions_angstrom": [[10.004, 5.626, 10.234], [8.428, 9.501, 7.585], [1.26, 2.504, 9.756], [3.247, 3.55, 11.799], [6.46, 1.243, 6.108], [0.686, 5.236, 17.247], [7.334, 5.438, 5.825], [0.918, 10.482, 6.622], [5.293, 10.36, 8.353], [8.407, 6.592, 6.284], [3.147, 2.494, 6.191], [1.141, 10.112, 15.979], [9.495, 5.064, 14.376], [2.041, 4.934, 6.162], [6.105, 4.55, 8.075], [6.341, 0.931, 7.701], [5.279, 0.062, 9.961], [0.314, 2.493, 8.435], [7.405, 8.448, 8.28], [6.09, 8.377, 12.014], [0.814, 1.424, 7.345], [8.409, 8.034, 5.453], [5.873, 8.886, 7.892], [2.063, 5.732, 10.725], [0.693, 5.272, 7.029], [7.436, 7.841, 11.386], [4.853, 1.515, 12.083], [3.574, 0.929, 6.237], [9.287, 2.164, 8.828], [5.249, 2.704, 9.769], [3.861, 0.274, 7.712], [8.608, 8.095, 12.54], [2.281, 0.068, 5.724], [1.538, 9.14, 9.304], [8.852, 5.175, 11.231], [3.366, 2.161, 12.624], [4.641, 5.159, 10.332], [0.878, 6.372, 9.827], [8.693, 2.212, 10.384], [8.475, 7.756, 14.157], [1.3, 4.189, 16.169], [7.872, 6.982, 7.776], [10.147, 10.115, 5.674], [5.003, 0.852, 5.438], [7.074, 0.977, 17.194], [1.008, 10.408, 10.217], [0.218, 3.897, 7.694], [5.692, 1.456, 10.655], [0.707, 7.942, 10.104], [9.927, 5.966, 6.258], [1.153, 6.205, 8.257], [3.858, 5.958, 12.669], [7.592, 0.254, 5.448], [1.105, 4.063, 19.95], [3.555, 4.084, 8.202], [7.324, 1.409, 10.791], [9.376, 4.968, 12.745], [7.557, 6.168, 11.238], [0.964, 1.346, 10.861], [6.264, 4.364, 6.443], [3.385, 5.118, 11.421], [3.066, 8.846, 9.417], [8.277, 3.736, 10.76], [4.898, 4.13, 9.116], [9.916, 1.667, 11.375], [6.743, 2.852, 5.994], [3.355, 4.049, 6.576], [1.999, 1.368, 12.111], [0.94, 9.397, 7.826], [4.732, 4.597, 5.888], [8.635, 9.6, 5.976], [7.681, 8.456, 9.896], [4.557, 9.602, 22.746], [5.994, 4.692, 20.072], [1.567, 2.612, 16.369], [3.67, 4.387, 20.908], [3.694, 2.609, 16.29], [7.326, 0.856, 24.506], [2.028, 9.601, 22.54], [0.786, 2.603, 24.128], [7.325, 7.859, 24.518], [7.054, 8.287, 17.574], [7.325, 4.352, 24.512], [4.882, 4.357, 24.555], [3.086, 9.524, 15.674], [4.882, 7.851, 24.557], [4.561, 2.605, 22.741], [9.215, 7.936, 20.933], [9.063, 0.855, 20.911], [8.29, 6.216, 18.948], [9.066, 4.281, 20.929], [4.2, 6.264, 18.421], [6.03, 2.603, 24.135], [9.804, 9.602, 22.749], [4.638, 6.134, 20.389], [6.597, 10.0, 19.507], [4.744, 2.774, 20.099], [4.883, 0.855, 24.557], [7.276, 6.112, 22.557], [6.029, 9.602, 24.138], [6.694, 2.311, 19.691], [2.214, 7.689, 16.143], [7.238, 2.739, 16.04], [0.78, 6.103, 24.131], [0.033, 2.571, 20.508], [8.102, 0.906, 19.142], [4.136, 2.769, 18.255], [3.442, 7.853, 23.026], [6.025, 6.104, 24.138], [1.156, 1.065, 20.023], [6.046, 7.657, 20.402], [8.689, 7.855, 23.039], [4.27, 0.629, 16.356], [7.275, 9.604, 22.553], [2.38, 6.404, 17.554], [4.559, 6.105, 22.738], [10.138, 4.357, 24.559], [9.211, 2.601, 18.852], [2.079, 7.856, 24.504], [4.15, 9.487, 18.665], [9.805, 6.107, 22.745], [4.842, 9.484, 20.49], [7.817, 8.083, 19.518], [4.193, 0.897, 20.858], [3.445, 4.354, 23.023], [7.95, 1.702, 14.554], [9.207, 9.603, 18.694], [2.032, 2.606, 22.54], [2.874, 4.735, 16.162], [2.079, 4.35, 24.497], [5.669, 9.886, 17.471], [3.447, 0.853, 23.023], [8.693, 4.355, 23.038], [10.138, 0.855, 24.558], [9.808, 2.607, 22.745], [0.784, 9.601, 24.13], [7.223, 4.264, 17.433], [8.696, 0.854, 23.035], [2.078, 0.851, 24.494], [8.183, 4.423, 15.018], [7.767, 4.179, 19.346], [2.029, 6.11, 22.544], [10.136, 7.851, 24.562], [7.281, 2.609, 22.551], [0.576, 9.576, 20.444], [1.166, 7.505, 18.761], [6.051, 4.867, 13.245], [6.29, 6.381, 16.762], [8.807, 9.107, 14.961], [4.971, 8.625, 16.07], [0.239, 5.974, 20.407], [5.463, 3.324, 15.493], [3.57, 8.401, 11.776], [3.434, 9.763, 13.854], [0.354, 4.27, 14.804], [10.494, 1.279, 14.41], [10.328, 8.512, 16.725], [3.534, 7.894, 20.926], [9.648, 6.677, 14.694], [7.064, 7.053, 14.546], [3.33, 2.289, 14.185], [6.247, 10.199, 13.983]]}, "structure_after_r2SCAN": {"cell_angstrom": [10.5, 10.5, 30.0], "elements": "O O O O Si O O Si Si Si O O Si O O O O Si Si O O O O O Si Si O Si O O O O O Si Si Si O Si Si Si Si O O O O O O Si O O O O O O O O O O Si Si Si O O Si O O Si O O O Si O O O O O Hf O O Hf O O O O Hf O O O O O O O Hf O Hf O Hf O O Hf O O Hf Hf Hf Hf O Hf Hf O O Hf O O Hf O O O O O O Hf Hf O Hf O O O O O Hf Hf Hf O O Hf O Hf O O Hf O O O La O Ba La O O La O Ba O O Ba La O O O O Ba", "tags": "101101000001100010010001011001010111111110001101100101011110111010010001211112222122122111112211122211121112211212122121211121121212222212211222111111111111111111", "positions_angstrom": [[9.958, 5.695, 10.061], [8.428, 9.501, 7.585], [1.282, 2.503, 9.74], [3.347, 3.67, 11.861], [6.46, 1.243, 6.108], [1.076, 5.882, 17.101], [7.334, 5.438, 5.825], [0.918, 10.482, 6.622], [5.293, 10.36, 8.353], [8.407, 6.592, 6.284], [3.147, 2.494, 6.191], [1.664, 10.648, 15.961], [9.932, 5.345, 14.147], [2.041, 4.934, 6.162], [6.105, 4.55, 8.075], [6.341, 0.931, 7.701], [5.3, 0.098, 9.968], [0.314, 2.493, 8.435], [7.405, 8.448, 8.28], [6.148, 8.149, 12.086], [0.814, 1.424, 7.345], [8.409, 8.034, 5.453], [5.873, 8.886, 7.892], [2.012, 5.641, 10.673], [0.693, 5.272, 7.029], [7.551, 7.862, 11.406], [4.929, 1.611, 12.084], [3.574, 0.929, 6.237], [9.287, 2.164, 8.828], [5.281, 2.711, 9.739], [3.861, 0.274, 7.712], [8.722, 8.458, 12.414], [2.281, 0.068, 5.724], [1.633, 9.123, 9.27], [9.042, 5.154, 11.234], [3.485, 2.285, 12.677], [4.654, 5.205, 10.298], [0.887, 6.392, 9.808], [8.764, 2.194, 10.413], [8.957, 8.131, 14.031], [1.691, 4.729, 16.145], [7.872, 6.982, 7.776], [10.147, 10.115, 5.674], [5.003, 0.852, 5.438], [7.569, 1.662, 17.218], [1.29, 10.414, 10.255], [0.218, 3.897, 7.694], [5.735, 1.502, 10.659], [0.783, 7.968, 10.106], [9.927, 5.966, 6.258], [1.153, 6.205, 8.257], [3.748, 6.21, 12.554], [7.592, 0.254, 5.448], [1.678, 4.783, 19.82], [3.555, 4.084, 8.202], [7.369, 1.418, 10.805], [9.943, 4.975, 12.557], [7.807, 6.199, 11.457], [1.077, 1.354, 10.876], [6.264, 4.364, 6.443], [3.393, 5.213, 11.383], [3.152, 8.756, 9.315], [8.416, 3.718, 10.842], [4.898, 4.13, 9.116], [9.996, 1.58, 11.344], [6.743, 2.852, 5.994], [3.355, 4.049, 6.576], [2.09, 1.495, 12.15], [0.94, 9.397, 7.826], [4.732, 4.597, 5.888], [8.635, 9.6, 5.976], [7.663, 8.44, 9.894], [5.128, 10.31, 22.673], [6.542, 5.402, 19.856], [1.954, 3.18, 16.506], [4.26, 5.076, 20.844], [4.056, 3.104, 16.306], [7.897, 1.564, 24.432], [2.599, 10.309, 22.466], [1.357, 3.311, 24.055], [7.896, 8.567, 24.444], [7.675, 9.037, 17.473], [7.896, 5.06, 24.438], [5.453, 5.065, 24.481], [3.61, 10.056, 15.627], [5.453, 8.559, 24.484], [5.132, 3.313, 22.668], [9.774, 8.599, 20.839], [9.667, 1.557, 20.835], [8.684, 6.912, 18.738], [9.638, 5.002, 20.821], [4.663, 6.912, 18.368], [6.602, 3.311, 24.061], [10.375, 10.31, 22.675], [5.203, 6.822, 20.323], [7.187, 10.674, 19.468], [5.326, 3.464, 20.04], [5.454, 1.563, 24.484], [7.848, 6.82, 22.483], [6.6, 10.31, 24.064], [7.283, 3.011, 19.665], [2.756, 8.228, 16.084], [7.575, 3.262, 15.857], [1.351, 6.811, 24.057], [0.608, 3.285, 20.413], [8.665, 1.602, 19.07], [4.67, 3.367, 18.209], [4.013, 8.561, 22.952], [6.596, 6.812, 24.064], [1.756, 1.789, 19.966], [6.616, 8.33, 20.297], [9.26, 8.563, 22.966], [4.753, 1.189, 16.322], [7.846, 10.312, 22.479], [2.853, 6.93, 17.479], [5.13, 6.813, 22.664], [10.709, 5.065, 24.486], [9.8, 3.27, 18.773], [2.65, 8.564, 24.43], [4.723, 10.179, 18.648], [10.376, 6.815, 22.671], [5.433, 10.176, 20.45], [8.376, 8.792, 19.431], [4.795, 1.6, 20.802], [4.016, 5.062, 22.949], [8.212, 1.986, 14.527], [9.799, 10.299, 18.617], [2.603, 3.314, 22.466], [3.279, 5.251, 16.092], [2.65, 5.058, 24.424], [6.209, 10.552, 17.417], [4.018, 1.561, 22.95], [9.264, 5.063, 22.964], [10.71, 1.563, 24.484], [10.379, 3.315, 22.672], [1.355, 10.309, 24.056], [7.784, 4.777, 17.284], [9.267, 1.562, 22.961], [2.65, 1.559, 24.42], [8.581, 4.758, 14.762], [8.345, 4.832, 19.207], [2.6, 6.818, 22.471], [10.707, 8.559, 24.488], [7.852, 3.317, 22.477], [1.116, 10.31, 20.356], [1.671, 8.1, 18.663], [5.99, 5.692, 13.456], [6.858, 7.011, 16.917], [9.501, 9.464, 14.742], [5.501, 9.225, 16.066], [0.86, 6.678, 20.422], [5.752, 3.821, 15.391], [3.645, 8.662, 11.755], [3.961, 10.113, 13.792], [0.772, 4.651, 14.766], [10.868, 1.782, 14.498], [10.839, 9.056, 16.694], [4.115, 8.585, 20.861], [10.095, 6.965, 14.271], [7.566, 7.58, 14.67], [3.428, 2.49, 14.24], [6.718, 10.43, 13.82]]}, "run_times": ["melt and quench of 2 cells with the learned potential PET-MAD, 64 runs (162 atoms): 1,986 to 5,332 s each on 4 vCPUs (AMD EPYC, Intel Xeon).", "r²SCAN relaxation, 128 runs (162 atoms): 138 to 1,000 s each on 16 vCPUs (AMD EPYC, Intel Xeon).", "HSE06 single point, 4 runs (162 atoms): 457 to 751 s each on 16 vCPUs (AMD EPYC)."]}